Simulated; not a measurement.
{"formula": "Li2NiO2", "space_group": "Immm", "property": "Seebeck coefficient against doping and temperature", "of": {"carriers": "electrons"}, "method": {"name": "Boltzmann equation at a constant relaxation time, on r²SCAN+U's bands with spin–orbit coupling", "program": "The DFT code and BoltzTraP2 26.3.1", "known_error": "In our only tests with gaps over 1 eV in r²SCAN, on three oxides and TiCoSb, whose gaps reach 2.2 eV, it fell short of all 14 measured coefficients, typically by a third."}, "notes": ["BoltzTraP2 interpolated the bands from 374 k-points that symmetry leaves distinct, and misses further points near the edges by about 1 meV.", "Each mass is that of one parabolic band with as many electrons and the same conductivity or Seebeck coefficient.", "The values without an axis are for grains of all orientations side by side.", "While one sign of carrier conducts, the coefficient depends on how the relaxation time changes with energy, and not on its length. The second set of values has scattering in proportion to the density of states, which in doped crystals missed measurements by more, nearly always falling short, and sometimes had the wrong sign.", "Doping only moves the Fermi level in the static crystal's bands, which is crude at 10²¹ per cm³. Phonon drag and polarons are left out, and whether the crystal can be so doped or so heated isn't calculated.", "The remaining notes are on the crystal's structure and ground state.", "A real form can lie above another if it is made at high pressure or temperature. DFT can also misrank two forms, as r²SCAN puts rutile above anatase, and hcp Co above bcc.", "In a compound of low-spin Fe, Co or Ni without moments, the gap in r²SCAN+U can be too wide as well as too narrow."], "caution": "Some of these results are doubtful; see the notes after them.", "structure": {"cell": {"a": 2.769, "b": 3.738, "c": 8.918}, "sites": [["Li", "4i", 0, 0, 0.2995], ["Ni", "2a", 0, 0, 0], ["O", "4j", 0.5, 0, 0.1423]], "relaxed_in": "r²SCAN+U (U = 2.4 eV on Ni)", "starting_structure": "a measured one from the Crystallography Open Database"}, "values": {"net_doping_per_cm3": [1e+18, 1e+19, 1e+20, 1e+21], "seebeck_coefficient_microvolt_per_K": {"300 K": [-643, -445, -252, -94], "600 K": [-739, -541, -345, -164], "900 K": [-798, -599, -402, -213]}, "seebeck_coefficient_with_scattering_by_density_of_states_microvolt_per_K": {"300 K": [-586, -389, -199, -52], "600 K": [-676, -477, -281, -101], "900 K": [-728, -530, -333, -143]}, "seebeck_coefficient_by_axis_microvolt_per_K": {"a": {"300 K": [-644, -446, -253, -95], "600 K": [-742, -544, -348, -168], "900 K": [-803, -605, -408, -219]}, "b": {"300 K": [-642, -444, -251, -91], "600 K": [-735, -537, -340, -159], "900 K": [-792, -593, -396, -207]}, "c": {"300 K": [-642, -444, -251, -92], "600 K": [-735, -537, -340, -158], "900 K": [-789, -590, -393, -202]}}, "conductivity_over_relaxation_time_1e18_per_ohm_m_s": {"300 K": [0.018, 0.18, 1.8, 16], "600 K": [0.016, 0.16, 1.6, 14], "900 K": [0.013, 0.13, 1.3, 12]}, "conductivity_over_relaxation_time_by_axis_1e18_per_ohm_m_s": {"a": {"300 K": [0.031, 0.31, 3.1, 28], "600 K": [0.028, 0.28, 2.8, 26], "900 K": [0.024, 0.24, 2.3, 22]}, "b": {"300 K": [0.0037, 0.037, 0.37, 3.3], "600 K": [0.0032, 0.032, 0.31, 2.8], "900 K": [0.0026, 0.026, 0.25, 2.3]}, "c": {"300 K": [0.02, 0.2, 1.9, 17], "600 K": [0.017, 0.17, 1.7, 15], "900 K": [0.014, 0.14, 1.3, 12]}}, "fermi_level_above_the_conduction_band_bottom_eV": {"300 K": [-0.13, -0.07, 0.0, 0.1], "600 K": [-0.32, -0.2, -0.08, 0.07], "900 K": [-0.53, -0.36, -0.18, 0.02]}, "conductivity_mass_in_electron_masses": {"300 K": [1.5, 1.5, 1.6, 1.7], "600 K": [1.8, 1.8, 1.8, 1.9], "900 K": [2.1, 2.1, 2.1, 2.3]}, "seebeck_mass_in_electron_masses": {"300 K": [3.2, 3.2, 3.2, 3.3], "600 K": [3.4, 3.4, 3.4, 3.5], "900 K": [3.5, 3.5, 3.5, 3.6]}, "highest_power_factor_over_relaxation_time_1e10_W_per_m_K2_s": {"300 K": 15, "600 K": 39, "900 K": 55}, "doping_at_that_power_factor_per_cm3": {"300 K": 5e+20, "600 K": 1e+21, "900 K": 1e+21}, "seebeck_coefficient_at_that_power_factor_microvolt_per_K": {"300 K": -133, "600 K": -164, "900 K": -213}, "gap_of_these_bands_eV": 2.15}, "ground_state": {"method": "r²SCAN+U", "program": "dft", "energy_above_hull_meV_per_atom": 56, "magnetic_order": "none"}, "notes_on_the_results": {"notes": ["The bands have a gap of 2.15 eV, against a gap of 2.15 eV without spin–orbit coupling.", "Within 0.3 eV of their bottom, the conduction bands have minima at a point near k = (0.28, 0, 0.99) (2 valleys). Here k is in the reciprocal axes of the conventional cell. Valleys with a barrier of under 15 meV between them count as one.", "The highest power factor is sought among the dopings of 10¹⁷ to 10²¹ per cm³ that give the coefficient the carriers' own sign, and leave the Fermi level within 0.5 eV of the gap. At 600 and 900 K it is still rising at one of those limits.", "The remaining notes are on the crystal's structure and ground state.", "The crystal lies 56 meV per atom above another structure of this formula, one from the Materials Project in space group P-3m1."]}, "run_times": {"this_property": ["r²SCAN+U+SOC single point with band energies, 2 runs (5 atoms, 200 k-points): 7 s (bands at 166 k-points) and 8 s (bands at 248 k-points) on 16 vCPUs (AMD EPYC).", "BoltzTraP2, band interpolation and Boltzmann transport (5 atoms, 4 bands, 374 irreducible k-points): 8 s on 4 vCPUs (AMD EPYC).", "BoltzTraP2, band interpolation and search for valleys (5 atoms, 4 bands, 374 irreducible k-points): 5 s on 4 vCPUs (AMD EPYC).", "Together these used 4.9 vCPU-minutes."]}}